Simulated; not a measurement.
{"formula": "Ge2TeSe", "space_group": "R-3m", "property": "orbital make-up of the electronic states", "method": {"name": "r²SCAN, with Löwdin's projections of the states", "program": "our DFT code", "known_error": "In our tests on 61 crystals, our DFT code and VASP agreed within 0.05 eV on a centre and 1 point on a share nine times in ten, but another choice of orbitals often changes a share by 10 to 60% of itself, and typically moves a centre by 0.1 eV, or by 0.3 for an early metal's d and 0.7 for a metal's p."}, "notes": ["Our DFT code projects the states on free atoms' orbitals, made orthogonal by Löwdin's method, and our own script averages over energy, so counts and shares are approximate.", "A shell's centre is the mean energy of the middle 80% of its filled states, over all its element's atoms, and its marks are the means around their 10% and 90% points. Its count includes its share of the bonds, so a formally empty shell has one too.", "Energies are from the valence-band top, and states are counted down to −17 eV. A shell may have gaps between its marks, so its centre is a mean and needn't be a level. Weight in a distant band can pull a mark far out, and the centre too.", "The shares of the highest filled and the lowest empty state are means over any states that are degenerate with them. Those within 0.3 eV can differ, since a flatter band nearby can outweigh that state.", "The rest of the states lies in shells that aren't named, such as most elements' outer s, or in no orbital, as between the atoms.", "These states are calculated without spin–orbit coupling, which would split Se 4p and Te 5p, and could mix or swap the make-up of the band edges.", "The remaining notes are on the crystal's structure and ground state.", "The ground state's two gaps alone don't show whether spin–orbit coupling has inverted the bands.", "With spin–orbit coupling a gap in r²SCAN is usually too narrow, unless the bands are inverted, so it needn't be nearer the real one than the gap without."], "caution": "The crystal's structure or ground state is in some doubt; see the notes after the results.", "values": {"filled_shells": {"Ge 4s": {"electrons_per_atom": 1.9, "centre_eV": -7.7, "lower_mark_eV": -11.1, "upper_mark_eV": -1.7}, "Ge 4p": {"electrons_per_atom": 2.0, "centre_eV": null, "lower_mark_eV": null, "upper_mark_eV": -1.7}, "Te 5s": {"electrons_per_atom": 1.7, "centre_eV": -11.74, "lower_mark_eV": -12.9, "upper_mark_eV": -7.1}, "Te 5p": {"electrons_per_atom": 4.1, "centre_eV": -3.34, "lower_mark_eV": -7.7, "upper_mark_eV": -1.2}, "Se 4p": {"electrons_per_atom": 4.3, "centre_eV": -3.66, "lower_mark_eV": -7.6, "upper_mark_eV": -1.3}}, "shares_within_0.3_eV_of_the_valence_band_top_percent": {"Ge 4s": 30, "Te 5p": 25, "Se 4p": 25, "Ge 4p": 15, "Te 5s": 1, "the rest": 3}, "shares_within_0.3_eV_of_the_conduction_band_bottom_percent": {"Ge 4p": 87, "Te 5s": 3, "Te 5p": 2, "Se 4p": 2, "the rest": 6}, "shares_of_the_highest_filled_state_percent": {"Ge 4s": 37, "Te 5p": 31, "Se 4p": 30, "the rest": 2}, "shares_of_the_lowest_empty_state_percent": {"Ge 4p": 97, "the rest": 3}}, "structure": {"cell": {"a": 4.108, "c": 20.02}, "sites": [["Ge", "6c", 0, 0, 0.2447], ["Te", "3a", 0, 0, 0], ["Se", "3b", 0, 0, 0.5]], "relaxed_in": "r²SCAN", "starting_structure": "a calculated one from the Materials Project"}, "ground_state": {"method": "r²SCAN", "program": "our DFT code", "energy_above_hull_meV_per_atom": 97, "magnetic_order": "none"}, "notes_on_the_results": {"notes": ["Part of Ge 4p lies far down, among the s bands, which pull its lower mark down to −11.9 eV, and can pull its centre too, which comes out at −4.45 eV, so neither is given as a value.", "The remaining notes are on the crystal's structure and ground state.", "In r²SCAN, a gap as narrow as this crystal's is often half the real one, or less."]}, "run_times": {"this_property": ["Our DFT code, r²SCAN single point with density of states (4 atoms, 8×8×8 k-mesh, 16×16×16 k-mesh for the density of states): 20 s on 4 vCPUs (AMD EPYC)."]}}